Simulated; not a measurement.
{"formula": "Zr3InN", "space_group": "C2/m", "property": "plasma frequency and Fermi velocity", "method": {"name": "r²SCAN", "program": "The DFT code and BoltzTraP2 26.3.1", "known_error": "In our tests on 28 metals, its plasma frequencies missed the measured ones by 13% in the median and were mostly too high, most of all in the magnets Fe and FeSn, at 1.7 and 2.6 times the measured."}, "notes": ["BoltzTraP2 interpolated the bands from 2466 irreducible k-points. The sums over the Fermi surface are at 300 K, without spin–orbit coupling. The plasma frequency is Drude's, unscreened. All electrons are taken to have one mean free path λ, which isn't calculated. Correlations that make electrons heavier are left out."], "values": {"plasma_frequency_eV": 2.03, "rms_fermi_velocity_1e5_m_per_s": 2.82, "resistivity_times_mean_free_path_1e-16_ohm_m2": 36.6, "lowest_plasma_frequency_eV": 1.8, "highest_plasma_frequency_eV": 2.37, "resistivity_times_mean_free_path_along_best_axis_1e-16_ohm_m2": 28.7, "resistivity_times_mean_free_path_along_worst_axis_1e-16_ohm_m2": 43.0}, "structure": {"cell": {"a": 10.627, "b": 4.539, "c": 8.462, "beta": 113.84}, "sites": [["Zr", "4i", 0.1089, 0, 0.1916], ["Zr", "4i", 0.1368, 0, 0.6713], ["Zr", "4i", 0.3541, 0, 0.056], ["In", "4i", 0.3969, 0, 0.5763], ["N", "4i", 0.1211, 0, 0.9299]], "relaxed_in": "r²SCAN", "starting_structure": "a calculated one from the Alexandria database"}, "ground_state": {"method": "r²SCAN", "program": "dft", "energy_above_hull_meV_per_atom": 66, "magnetic_order": "none"}, "notes_on_the_results": {"notes": ["The plasma frequency is 2.37 eV normal to the ab plane, 1.86 along a and 1.80 along b, with a root mean square of 2.03. On their own k-mesh, these sums have 0.37 states per eV and atom at the Fermi level.", "The resistivity times λ is 28.7 × 10⁻¹⁶ Ω m² at 3° from the normal to the ab plane, 41.7 along b and 43.0 at 3° from a, with a harmonic mean of 36.6.", "The remaining notes are on the crystal's structure and ground state.", "The crystal lies 66 meV per atom above another structure of this formula, one built by analogy with a form of Zr₃AlN, in space group Cmcm."]}, "run_times": {"this_property": ["r²SCAN single point with band energies, 7 runs (10 atoms, 240 k-points): from 20 s (bands at 320 k-points) to 54 s (bands at 2,466 k-points) on 16 vCPUs (Intel Xeon), summing to 3.8 min.", "BoltzTraP2, band interpolation and Boltzmann transport, 4 runs (10 atoms, 4 bands): from 3 s (116 irreducible k-points) to 24 s (2,466 irreducible k-points) on 4 vCPUs (Intel Xeon), summing to 34 s.", "Together these used 64 vCPU-minutes."]}}